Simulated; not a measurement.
{"formula": "Mg4Ir7As6", "space_group": "Im-3m", "property": "shifts of the vibrations at Γ with pressure", "method": {"name": "harmonic modes at Γ, from force constants by perturbation theory in r²SCAN, in cells with 2% less and more volume, with the shape and atoms relaxed", "program": "The DFT code, with our own scripts for the modes and their slopes", "known_error": "In our only test on a metal, Sb, the slope was nearly twice the measured one, while in 14 insulators without moments, half of 62 measured slopes, all under 10 cm⁻¹ per GPa, were met within 0.4."}, "notes": ["A Grüneisen parameter is −d ln ν/d ln V, and a slope is that times the frequency over the bulk modulus, both at zero pressure and 0 K.", "In our tests, two codes' Grüneisen parameters differed by up to 0.15 for lines above 170 cm⁻¹, and mostly by up to 0.4 for those from 90 to 150, and none under 90 was compared. For a line near 90 cm⁻¹ that pressure softens fast, they were −5.9 and −4.4.", "In our tests on 20 non-magnetic metals in r²SCAN, 1.5 times the k-points along each axis changed the highest line's Grüneisen parameter by 3% or less in 18, and by 10 and 14% in the other two.", "The k-points can move a metal's low modes far: in our tests a denser mesh raised one by half in one metal, and made a large imaginary one real in another.", "The values leave out spin–orbit coupling."], "caution": "Some of these results are doubtful; see the notes after them.", "values": {"highest_mode_slope_cm-1_per_GPa": 2.9, "highest_mode_gruneisen_parameter": 1.78, "least_gruneisen_parameter_of_modes_from_50_cm-1": 1.67, "modes": [{"frequency_cm-1": 55, "symmetry": "A2g", "allowed_in": "neither Raman nor infrared", "gruneisen_parameter": 9.2, "slope_cm-1_per_GPa": 2.9, "kinetic_energy_and_motion": "Ir 100%"}, {"frequency_cm-1": 60, "symmetry": "T1g", "allowed_in": "neither Raman nor infrared", "gruneisen_parameter": 2.3, "slope_cm-1_per_GPa": 0.8, "kinetic_energy_and_motion": "Ir 99%"}, {"frequency_cm-1": 85, "symmetry": "T2u", "allowed_in": "neither Raman nor infrared", "gruneisen_parameter": 2.4, "slope_cm-1_per_GPa": 1.2, "kinetic_energy_and_motion": "Ir 99%"}, {"frequency_cm-1": 99, "symmetry": "T1u", "allowed_in": "infrared", "gruneisen_parameter": 1.9, "slope_cm-1_per_GPa": 1.1, "kinetic_energy_and_motion": "Ir 46%, As 32%, Mg 22%"}, {"frequency_cm-1": 104, "symmetry": "T1u", "allowed_in": "infrared", "gruneisen_parameter": 2.7, "slope_cm-1_per_GPa": 1.6, "kinetic_energy_and_motion": "Ir 85%"}, {"frequency_cm-1": 121, "symmetry": "T2g", "allowed_in": "Raman", "gruneisen_parameter": 2.0, "slope_cm-1_per_GPa": 1.4, "kinetic_energy_and_motion": "Ir 90%"}, {"frequency_cm-1": 161, "symmetry": "A2u", "allowed_in": "neither Raman nor infrared", "gruneisen_parameter": 2.2, "slope_cm-1_per_GPa": 2.0, "kinetic_energy_and_motion": "Mg 100%"}, {"frequency_cm-1": 166, "symmetry": "Eg", "allowed_in": "Raman", "gruneisen_parameter": 1.9, "slope_cm-1_per_GPa": 1.8, "kinetic_energy_and_motion": "Ir 81%, As 19%"}, {"frequency_cm-1": 168, "symmetry": "T1u", "allowed_in": "infrared", "gruneisen_parameter": 2.1, "slope_cm-1_per_GPa": 2.1, "kinetic_energy_and_motion": "Ir 57%, Mg 43%"}, {"frequency_cm-1": 170, "symmetry": "T1g", "allowed_in": "neither Raman nor infrared", "gruneisen_parameter": 1.79, "slope_cm-1_per_GPa": 1.8, "kinetic_energy_and_motion": "As 99%; stretches Ir–As"}, {"frequency_cm-1": 171, "symmetry": "T2u", "allowed_in": "neither Raman nor infrared", "gruneisen_parameter": 2.12, "slope_cm-1_per_GPa": 2.1, "kinetic_energy_and_motion": "As 59%, Mg 41%"}, {"frequency_cm-1": 190, "symmetry": "T2g", "allowed_in": "Raman", "gruneisen_parameter": 1.67, "slope_cm-1_per_GPa": 1.8, "kinetic_energy_and_motion": "As 90%; stretches Ir–As"}, {"frequency_cm-1": 222, "symmetry": "T1u", "allowed_in": "infrared", "gruneisen_parameter": 2.38, "slope_cm-1_per_GPa": 3.0, "kinetic_energy_and_motion": "Mg 46%, As 36%, Ir 18%; stretches Ir–As"}, {"frequency_cm-1": 233, "symmetry": "Eu", "allowed_in": "neither Raman nor infrared", "gruneisen_parameter": 2.36, "slope_cm-1_per_GPa": 3.2, "kinetic_energy_and_motion": "Mg 100%"}, {"frequency_cm-1": 234, "symmetry": "T1u", "allowed_in": "infrared", "gruneisen_parameter": 2.42, "slope_cm-1_per_GPa": 3.3, "kinetic_energy_and_motion": "Mg 49%, As 45%; stretches Ir–As"}, {"frequency_cm-1": 254, "symmetry": "T1u", "allowed_in": "infrared", "gruneisen_parameter": 1.96, "slope_cm-1_per_GPa": 2.9, "kinetic_energy_and_motion": "As 57%, Mg 26%, Ir 18%; stretches Ir–As"}, {"frequency_cm-1": 266, "symmetry": "Eg", "allowed_in": "Raman", "gruneisen_parameter": 1.99, "slope_cm-1_per_GPa": 3.0, "kinetic_energy_and_motion": "As 81%, Ir 19%; stretches Ir–As"}, {"frequency_cm-1": 280, "symmetry": "T2u", "allowed_in": "neither Raman nor infrared", "gruneisen_parameter": 1.82, "slope_cm-1_per_GPa": 2.9, "kinetic_energy_and_motion": "Mg 59%, As 41%"}, {"frequency_cm-1": 282, "symmetry": "A1g", "allowed_in": "Raman", "gruneisen_parameter": 1.78, "slope_cm-1_per_GPa": 2.9, "kinetic_energy_and_motion": "As 100%; stretches Ir–As"}], "bulk_modulus_GPa": 173}, "structure": {"cell": {"a": 8.116}, "sites": [["Mg", "8c", 0.25, 0.25, 0.25], ["Ir", "2a", 0, 0, 0], ["Ir", "12d", 0.25, 0, 0.5], ["As", "12e", 0.3145, 0, 0]], "relaxed_in": "r²SCAN", "starting_structure": "a measured one from the Crystallography Open Database"}, "ground_state": {"method": "r²SCAN", "program": "dft", "energy_above_hull_meV_per_atom": 6, "magnetic_order": "none"}, "notes_on_the_results": {"notes": ["If it's really a metal, free electrons largely hide the infrared lines.", "A separate calculation of its harmonic spectrum, by frozen waves, found no imaginary mode at its own wavevectors."]}, "run_times": {"this_property": ["r²SCAN relaxation in a fixed cell, 3 runs (17 atoms, 7×7×7 k-mesh, 3 steps): 12 to 15 s each on 16 vCPUs (AMD EPYC), summing to 40 s.", "r²SCAN DFPT Γ-point phonons with their ground state, 3 runs (17 atoms, 7×7×7 k-mesh): 31 to 40 min each on 16 vCPUs (AMD EPYC), summing to 1.8 h.", "Together these used 29 vCPU-hours."]}}